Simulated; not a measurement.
{"material": "amorphous Ge₀.₉Hf₀.₁O₂ on GaN", "family": "amorphous insulators on GaN and silicon carbide", "design": {"channel": "GaN", "host": "Ge", "guest": "Hf", "share": 0.1, "nitrogen": 0}, "what": "one periodic stack of amorphous Ge₀.₉Hf₀.₁O₂ and GaN(0001), with two interfaces", "formula": "Ga120Hf4Ge36H18N120O89", "method": "Quenched from the melt with the learned potential PET-MAD, and partly relaxed in r²SCAN with the channel's inner planes held. The barriers use this stack's line-up, HSE06 edges for the channel, and dielectric-dependent PBE0 edges for the vibrating glass. The channel is two mirrored halves, whose backs are capped with hydrogen and face each other across a gap.", "check_against_measurements": {"summary": "Barriers for holes were compared with 18 photoemission values from three groups, mostly of simple oxides on GaN. A change of insulator within one group's values was 0.63 eV off, against 1.03 eV for predicting no change, but among the metal oxides alone it was hardly better than predicting no change. Barriers for electrons failed the same check (1.6 eV off, no better than no change), and oxynitrides, the interface's own dipole and the other properties are unchecked.", "properties": {"barrier for holes": {"bar": "missed, with an error in a change of 0.63 eV, where 0.5 was allowed and predicting no change gives 1.03", "least_change_taken_as_resolved": "0.65 eV"}}, "failed": {"barrier for electrons": "an error in a change of 1.63 eV, against a bar of 0.50 and 1.60 for predicting no change"}}, "known_limit": "Against 12 measured cases on GaN and SiC, ten of this method's conduction edges were within about 0.8 eV, as often high as low. MgO's was about 3 eV too low, and that of an oxide of Al and Ti 1.5 eV too high. So a change in the barrier for electrons between insulators was no better than predicting none.", "caveats": ["By our own rule, a cell is partly crystallised if its cations' strongest Bragg peak is over half a perfect crystal's. Glassy ones have 0.15 to 0.4 of it, and some lie between.", "The hybrid's gaps of these glasses can miss those of real films by about 2 eV either way. Silica's is 9.9 eV against a measured 8.9 (Afanas'ev and Stesmans, 2000), and MgO's barriers on GaN are 2.3 eV for holes and 0.1 for electrons, against a measured 1.2 and 2.8 (Supardan and colleagues, 2019)."], "quench_ps": 13.8, "partly_crystallised": false, "strongest_bragg_peak_of_the_cations": 0.211, "barriers_ev": {"electrons": 1.276, "holes": 2.324}, "r2scan_gap_at_one_k_point_ev": 2.366, "largest_force_left_ev_angstrom": 0.208, "structure_from_learned_potential": {"lattice_angstrom": [[9.567, 5.524, 0.0], [-9.567, 5.524, 0.0], [0.0, 0.0, 49.293]], "sites_fractional": [["Ga", 0.0025, 0.5008, 0.5678], ["Ga", 0.1624, 0.8298, 0.5713], ["Ga", 0.9969, 0.9962, 0.568], ["Ga", 0.1703, 0.3388, 0.5699], ["Ga", 0.3355, 0.6646, 0.5685], ["Ga", 0.339, 0.1711, 0.5717], ["Ga", 0.5025, 0.5023, 0.5676], ["Ga", 0.6662, 0.8351, 0.566], ["Ga", 0.4988, 0.9988, 0.5695], ["Ga", 0.6734, 0.3368, 0.5694], ["Ga", 0.833, 0.6675, 0.5682], ["Ga", 0.8406, 0.1692, 0.5699], ["N", 0.1713, 0.669, 0.5564], ["N", 0.3305, 0.9999, 0.5581], ["N", 0.1685, 0.1682, 0.5583], ["N", 0.3341, 0.4997, 0.5555], ["N", 0.4984, 0.8326, 0.5553], ["N", 0.5048, 0.3337, 0.556], ["N", 0.6669, 0.6688, 0.5547], ["N", 0.8325, 0.0019, 0.5549], ["N", 0.6696, 0.1673, 0.5577], ["N", 0.8354, 0.5021, 0.5557], ["N", 0.001, 0.832, 0.5553], ["N", 0.0036, 0.3348, 0.5555], ["Ga", 0.1676, 0.6677, 0.5168], ["Ga", 0.3322, 0.9999, 0.5177], ["Ga", 0.1676, 0.1673, 0.5176], ["Ga", 0.333, 0.4998, 0.5163], ["Ga", 0.4993, 0.8331, 0.5161], ["Ga", 0.5005, 0.3327, 0.5168], ["Ga", 0.6668, 0.6666, 0.5158], ["Ga", 0.8335, 0.0008, 0.516], ["Ga", 0.6674, 0.1668, 0.5173], ["Ga", 0.8332, 0.5001, 0.5164], ["Ga", 0.0005, 0.8329, 0.5164], ["Ga", 0.0006, 0.3332, 0.5165], ["N", 0.0, 0.5, 0.5035], ["N", 0.1667, 0.8333, 0.5035], ["N", 0.0, 0.0, 0.5035], ["N", 0.1667, 0.3333, 0.5035], ["N", 0.3333, 0.6667, 0.5035], ["N", 0.3333, 0.1667, 0.5035], ["N", 0.5, 0.5, 0.5035], ["N", 0.6667, 0.8333, 0.5035], ["N", 0.5, 0.0, 0.5035], ["N", 0.6667, 0.3333, 0.5035], ["N", 0.8333, 0.6667, 0.5035], ["N", 0.8333, 0.1667, 0.5035], ["Ga", 0.0, 0.5, 0.4638], ["Ga", 0.1667, 0.8333, 0.4638], ["Ga", 0.0, 0.0, 0.4638], ["Ga", 0.1667, 0.3333, 0.4638], ["Ga", 0.3333, 0.6667, 0.4638], ["Ga", 0.3333, 0.1667, 0.4638], ["Ga", 0.5, 0.5, 0.4638], ["Ga", 0.6667, 0.8333, 0.4638], ["Ga", 0.5, 0.0, 0.4638], ["Ga", 0.6667, 0.3333, 0.4638], ["Ga", 0.8333, 0.6667, 0.4638], ["Ga", 0.8333, 0.1667, 0.4638], ["N", 0.1667, 0.6667, 0.4508], ["N", 0.3333, 1.0, 0.4508], ["N", 0.1667, 0.1667, 0.4508], ["N", 0.3333, 0.5, 0.4508], ["N", 0.5, 0.8333, 0.4508], ["N", 0.5, 0.3333, 0.4508], ["N", 0.6667, 0.6667, 0.4508], ["N", 0.8333, 1.0, 0.4508], ["N", 0.6667, 0.1667, 0.4508], ["N", 0.8333, 0.5, 0.4508], ["N", 0.0, 0.8333, 0.4508], ["N", 1.0, 0.3333, 0.4508], ["Ga", 0.1667, 0.6667, 0.4111], ["Ga", 0.3333, 1.0, 0.4111], ["Ga", 0.1667, 0.1667, 0.4111], ["Ga", 0.3333, 0.5, 0.4111], ["Ga", 0.5, 0.8333, 0.4111], ["Ga", 0.5, 0.3333, 0.4111], ["Ga", 0.6667, 0.6667, 0.4111], ["Ga", 0.8333, 1.0, 0.4111], ["Ga", 0.6667, 0.1667, 0.4111], ["Ga", 0.8333, 0.5, 0.4111], ["Ga", 0.0, 0.8333, 0.4111], ["Ga", 1.0, 0.3333, 0.4111], ["N", 0.0, 0.5, 0.3982], ["N", 0.1667, 0.8333, 0.3982], ["N", 0.0, 0.0, 0.3982], ["N", 0.1667, 0.3333, 0.3982], ["N", 0.3333, 0.6667, 0.3982], ["N", 0.3333, 0.1667, 0.3982], ["N", 0.5, 0.5, 0.3982], ["N", 0.6667, 0.8333, 0.3982], ["N", 0.5, 0.0, 0.3982], ["N", 0.6667, 0.3333, 0.3982], ["N", 0.8333, 0.6667, 0.3982], ["N", 0.8333, 0.1667, 0.3982], ["Ga", 0.0, 0.5, 0.3584], ["Ga", 0.1667, 0.8333, 0.3584], ["Ga", 0.0, 0.0, 0.3584], ["Ga", 0.1667, 0.3333, 0.3584], ["Ga", 0.3333, 0.6667, 0.3584], ["Ga", 0.3333, 0.1667, 0.3584], ["Ga", 0.5, 0.5, 0.3584], ["Ga", 0.6667, 0.8333, 0.3584], ["Ga", 0.5, 0.0, 0.3584], ["Ga", 0.6667, 0.3333, 0.3584], ["Ga", 0.8333, 0.6667, 0.3584], ["Ga", 0.8333, 0.1667, 0.3584], ["N", 0.1667, 0.6667, 0.3455], ["N", 0.3333, 1.0, 0.3455], ["N", 0.1667, 0.1667, 0.3455], ["N", 0.3333, 0.5, 0.3455], ["N", 0.5, 0.8333, 0.3455], ["N", 0.5, 0.3333, 0.3455], ["N", 0.6667, 0.6667, 0.3455], ["N", 0.8333, 1.0, 0.3455], ["N", 0.6667, 0.1667, 0.3455], ["N", 0.8333, 0.5, 0.3455], ["N", 0.0, 0.8333, 0.3455], ["N", 1.0, 0.3333, 0.3455], ["H", 0.3333, 1.0, 0.3248], ["H", 0.1667, 0.1667, 0.3248], ["H", 0.3333, 0.5, 0.3248], ["H", 0.5, 0.8333, 0.3248], ["H", 0.6667, 0.6667, 0.3248], ["H", 0.6667, 0.1667, 0.3248], ["H", 0.8333, 0.5, 0.3248], ["H", 0.0, 0.8333, 0.3248], ["H", 1.0, 0.3333, 0.3248], ["Ga", 0.0025, 0.4984, 0.001], ["Ga", 0.1635, 0.8272, 0.9999], ["Ga", 0.0092, 0.0024, 0.9992], ["Ga", 0.176, 0.3433, 0.998], ["Ga", 0.3399, 0.6703, 0.0005], ["Ga", 0.3391, 0.1697, 0.0002], ["Ga", 0.5066, 0.5023, 0.0003], ["Ga", 0.6737, 0.8366, 0.0011], ["Ga", 0.5003, 0.0024, 0.0025], ["Ga", 0.6698, 0.3337, 0.0006], ["Ga", 0.838, 0.6678, 0.9992], ["Ga", 0.8385, 0.1648, 0.0019], ["N", 0.1711, 0.6633, 0.0132], ["N", 0.3301, 0.997, 0.013], ["N", 0.1735, 0.1747, 0.0117], ["N", 0.3408, 0.5057, 0.0134], ["N", 0.5035, 0.8361, 0.0135], ["N", 0.5052, 0.3356, 0.0135], ["N", 0.6731, 0.6694, 0.0128], ["N", 0.8425, 0.0007, 0.0134], ["N", 0.6687, 0.165, 0.014], ["N", 0.837, 0.5007, 0.0135], ["N", 0.0027, 0.8338, 0.0134], ["N", 0.0075, 0.3357, 0.0132], ["Ga", 0.1673, 0.6661, 0.0527], ["Ga", 0.332, 0.9994, 0.0527], ["Ga", 0.1674, 0.1682, 0.0518], ["Ga", 0.334, 0.5004, 0.0525], ["Ga", 0.5002, 0.8332, 0.053], ["Ga", 0.5008, 0.3338, 0.0527], ["Ga", 0.6679, 0.6667, 0.0524], ["Ga", 0.8352, 0.0, 0.0527], ["Ga", 0.6672, 0.1669, 0.0531], ["Ga", 0.8338, 0.5004, 0.0526], ["Ga", 1.0, 0.8333, 0.0524], ["Ga", 0.002, 0.3343, 0.0526], ["N", 0.0, 0.5, 0.0657], ["N", 0.1667, 0.8333, 0.0657], ["N", 0.0, 0.0, 0.0657], ["N", 0.1667, 0.3333, 0.0657], ["N", 0.3333, 0.6667, 0.0657], ["N", 0.3333, 0.1667, 0.0657], ["N", 0.5, 0.5, 0.0657], ["N", 0.6667, 0.8333, 0.0657], ["N", 0.5, 0.0, 0.0657], ["N", 0.6667, 0.3333, 0.0657], ["N", 0.8333, 0.6667, 0.0657], ["N", 0.8333, 0.1667, 0.0657], ["Ga", 0.0, 0.5, 0.1054], ["Ga", 0.1667, 0.8333, 0.1054], ["Ga", 0.0, 0.0, 0.1054], ["Ga", 0.1667, 0.3333, 0.1054], ["Ga", 0.3333, 0.6667, 0.1054], ["Ga", 0.3333, 0.1667, 0.1054], ["Ga", 0.5, 0.5, 0.1054], ["Ga", 0.6667, 0.8333, 0.1054], ["Ga", 0.5, 0.0, 0.1054], ["Ga", 0.6667, 0.3333, 0.1054], ["Ga", 0.8333, 0.6667, 0.1054], ["Ga", 0.8333, 0.1667, 0.1054], ["N", 0.1667, 0.6667, 0.1184], ["N", 0.3333, 1.0, 0.1184], ["N", 0.1667, 0.1667, 0.1184], ["N", 0.3333, 0.5, 0.1184], ["N", 0.5, 0.8333, 0.1184], ["N", 0.5, 0.3333, 0.1184], ["N", 0.6667, 0.6667, 0.1184], ["N", 0.8333, 1.0, 0.1184], ["N", 0.6667, 0.1667, 0.1184], ["N", 0.8333, 0.5, 0.1184], ["N", 0.0, 0.8333, 0.1184], ["N", 1.0, 0.3333, 0.1184], ["Ga", 0.1667, 0.6667, 0.1581], ["Ga", 0.3333, 1.0, 0.1581], ["Ga", 0.1667, 0.1667, 0.1581], ["Ga", 0.3333, 0.5, 0.1581], ["Ga", 0.5, 0.8333, 0.1581], ["Ga", 0.5, 0.3333, 0.1581], ["Ga", 0.6667, 0.6667, 0.1581], ["Ga", 0.8333, 1.0, 0.1581], ["Ga", 0.6667, 0.1667, 0.1581], ["Ga", 0.8333, 0.5, 0.1581], ["Ga", 0.0, 0.8333, 0.1581], ["Ga", 1.0, 0.3333, 0.1581], ["N", 0.0, 0.5, 0.1711], ["N", 0.1667, 0.8333, 0.1711], ["N", 0.0, 0.0, 0.1711], ["N", 0.1667, 0.3333, 0.1711], ["N", 0.3333, 0.6667, 0.1711], ["N", 0.3333, 0.1667, 0.1711], ["N", 0.5, 0.5, 0.1711], ["N", 0.6667, 0.8333, 0.1711], ["N", 0.5, 0.0, 0.1711], ["N", 0.6667, 0.3333, 0.1711], ["N", 0.8333, 0.6667, 0.1711], ["N", 0.8333, 0.1667, 0.1711], ["Ga", 0.0, 0.5, 0.2108], ["Ga", 0.1667, 0.8333, 0.2108], ["Ga", 0.0, 0.0, 0.2108], ["Ga", 0.1667, 0.3333, 0.2108], ["Ga", 0.3333, 0.6667, 0.2108], ["Ga", 0.3333, 0.1667, 0.2108], ["Ga", 0.5, 0.5, 0.2108], ["Ga", 0.6667, 0.8333, 0.2108], ["Ga", 0.5, 0.0, 0.2108], ["Ga", 0.6667, 0.3333, 0.2108], ["Ga", 0.8333, 0.6667, 0.2108], ["Ga", 0.8333, 0.1667, 0.2108], ["N", 0.1667, 0.6667, 0.2237], ["N", 0.3333, 1.0, 0.2237], ["N", 0.1667, 0.1667, 0.2237], ["N", 0.3333, 0.5, 0.2237], ["N", 0.5, 0.8333, 0.2237], ["N", 0.5, 0.3333, 0.2237], ["N", 0.6667, 0.6667, 0.2237], ["N", 0.8333, 1.0, 0.2237], ["N", 0.6667, 0.1667, 0.2237], ["N", 0.8333, 0.5, 0.2237], ["N", 0.0, 0.8333, 0.2237], ["N", 1.0, 0.3333, 0.2237], ["H", 0.3333, 1.0, 0.2444], ["H", 0.1667, 0.1667, 0.2444], ["H", 0.3333, 0.5, 0.2444], ["H", 0.5, 0.8333, 0.2444], ["H", 0.6667, 0.6667, 0.2444], ["H", 0.6667, 0.1667, 0.2444], ["H", 0.8333, 0.5, 0.2444], ["H", 0.0, 0.8333, 0.2444], ["H", 1.0, 0.3333, 0.2444], ["Ge", 0.0475, 0.0181, 0.724], ["O", 0.8219, 0.4734, 0.8057], ["Ge", 0.652, 0.1131, 0.9076], ["O", 0.3109, 0.863, 0.7976], ["O", 0.3566, 0.5021, 0.6547], ["Ge", 0.8106, 0.8154, 0.6171], ["O", 0.8397, 0.1128, 0.6596], ["Ge", 0.3692, 0.5191, 0.9481], ["O", 0.9108, 0.5821, 0.6476], ["O", 0.8561, 0.1858, 0.9655], ["O", 0.2061, 0.4034, 0.9617], ["Hf", 0.0737, 0.3627, 0.7264], ["O", 0.3072, 0.2855, 0.8105], ["O", 0.3704, 0.1754, 0.9638], ["O", 0.9616, 0.8589, 0.7416], ["Ge", 0.0266, 0.8402, 0.7729], ["O", 0.5159, 0.222, 0.7139], ["O", 0.2016, 0.6552, 0.6441], ["O", 0.6731, 0.3582, 0.608], ["O", 0.2923, 0.8842, 0.7376], ["O", 0.5185, 0.1479, 0.9157], ["O", 0.6293, 0.0473, 0.6971], ["Ge", 0.8226, 0.6237, 0.819], ["O", 0.8503, 0.6584, 0.9623], ["Ge", 0.117, 0.0211, 0.9324], ["O", 0.504, 0.5108, 0.9635], ["O", 0.0679, 0.133, 0.6441], ["O", 0.9987, 0.4967, 0.6044], ["Ge", 0.2409, 0.2773, 0.842], ["O", 0.8144, 0.1127, 0.8296], ["Ge", 0.0094, 0.2414, 0.6284], ["Hf", 0.1939, 0.2088, 0.7766], ["Ge", 0.4022, 0.073, 0.9422], ["O", 0.3634, 0.3784, 0.8679], ["O", 0.8186, 0.8418, 0.6518], ["O", 0.5345, 0.9097, 0.7609], ["Ge", 0.8429, 0.0994, 0.7952], ["O", 0.4367, 0.3419, 0.7576], ["O", 0.3543, 0.2543, 0.6729], ["Ge", 0.8263, 0.3119, 0.9518], ["O", 0.1284, 0.3469, 0.8401], ["O", 0.2919, 0.664, 0.7596], ["O", 0.996, 0.6426, 0.9137], ["O", 0.3858, 0.6919, 0.9598], ["Ge", 0.3959, 0.9419, 0.7677], ["Hf", 0.3291, 0.7622, 0.83], ["O", 0.4542, 0.4985, 0.7093], ["O", 0.9724, 0.484, 0.9613], ["O", 0.6545, 0.8253, 0.6054], ["O", 0.1717, 0.3305, 0.6974], ["O", 0.8052, 0.2663, 0.9177], ["O", 0.9036, 0.6615, 0.8503], ["O", 0.8703, 0.1768, 0.6063], ["O", 0.5003, 0.7264, 0.808], ["O", 0.1749, 0.4753, 0.8895], ["Ge", 0.6742, 0.9992, 0.8495], ["O", 0.8862, 0.2724, 0.7103], ["O", 0.8965, 0.7719, 0.7982], ["O", 0.04, 0.992, 0.9634], ["O", 0.1178, 0.7972, 0.6076], ["Ge", 0.5851, 0.6996, 0.8367], ["O", 0.1716, 0.589, 0.8117], ["O", 0.241, 0.9664, 0.9269], ["Ge", 0.476, 0.9209, 0.6817], ["O", 0.2088, 0.742, 0.8607], ["Ge", 0.9244, 0.0134, 0.6633], ["Ge", 0.3351, 0.3974, 0.6831], ["O", 0.6494, 0.5921, 0.8265], ["O", 0.0219, 0.1739, 0.794], ["O", 0.4251, 0.5672, 0.9143], ["Ge", 0.272, 0.7211, 0.7265], ["O", 0.5569, 0.651, 0.7576], ["O", 0.703, 0.8537, 0.8533], ["O", 0.9947, 0.9409, 0.9046], ["O", 0.4724, 0.9779, 0.9631], ["O", 0.1505, 0.1089, 0.8566], ["O", 0.3694, 0.997, 0.6763], ["O", 0.7143, 0.3823, 0.7535], ["O", 0.1347, 0.5618, 0.7162], ["O", 0.4019, 0.7712, 0.7021], ["O", 0.3641, 0.6605, 0.607], ["O", 0.6739, 0.8705, 0.9649], ["O", 0.1854, 0.1875, 0.9159], ["Ge", 0.3631, 0.1318, 0.6942], ["O", 0.7736, 0.1973, 0.7804], ["Ge", 0.5375, 0.2632, 0.7482], ["O", 0.7362, 0.2885, 0.662], ["O", 0.9391, 0.4257, 0.8653], ["Ge", 0.9916, 0.6538, 0.9485], ["Ge", 0.2259, 0.5114, 0.6355], ["O", 0.6798, 0.3128, 0.9641], ["Ge", 0.1371, 0.6062, 0.7788], ["O", 0.601, 0.4291, 0.65], ["Ge", 0.8256, 0.3747, 0.7778], ["Ge", 0.0352, 0.3444, 0.8689], ["Ge", 0.756, 0.4263, 0.642], ["Ge", 0.3452, 0.5121, 0.8827], ["O", 0.9504, 0.9611, 0.6034], ["O", 0.1466, 0.7698, 0.9645], ["O", 0.6931, 0.1171, 0.8744], ["O", 0.5223, 0.8517, 0.6541], ["Ge", 0.0582, 0.6426, 0.6256], ["O", 0.159, 0.0131, 0.7783], ["O", 0.0015, 0.4374, 0.766], ["O", 0.3769, 0.1986, 0.6085], ["O", 0.9396, 0.9797, 0.6964], ["O", 0.2495, 0.4065, 0.7548], ["O", 0.471, 0.1229, 0.7705], ["Hf", 0.0207, 0.6251, 0.8745], ["Ge", 0.7779, 0.1897, 0.6832], ["Ge", 0.5841, 0.7996, 0.7759], ["O", 0.0556, 0.1593, 0.7417], ["O", 0.5816, 0.9327, 0.9169], ["Ge", 0.0707, 0.1033, 0.8877], ["O", 0.4259, 0.6435, 0.8564], ["O", 0.9643, 0.1785, 0.8837], ["Ge", 0.5325, 0.8618, 0.9493], ["O", 0.493, 0.4931, 0.6043], ["O", 0.1711, 0.3659, 0.608], ["O", 0.2218, 0.071, 0.7165], ["O", 0.7985, 0.6638, 0.6049], ["O", 0.059, 0.3841, 0.65], ["Ge", 0.4263, 0.4891, 0.7444], ["O", 0.4918, 0.9641, 0.6057], ["Ge", 0.5002, 0.8264, 0.6197], ["O", 0.7595, 0.9226, 0.784], ["O", 0.5068, 0.935, 0.8385], ["O", 0.0547, 0.6987, 0.7685], ["Ge", 0.5082, 0.3612, 0.6193]]}, "structure_after_r2scan": {"lattice_angstrom": [[9.567, 5.524, 0.0], [-9.567, 5.524, 0.0], [0.0, 0.0, 49.293]], "sites_fractional": [["Ga", 0.0003, 0.5007, 0.5676], ["Ga", 0.1593, 0.8287, 0.5713], ["Ga", 0.9948, 0.996, 0.5682], ["Ga", 0.1675, 0.3375, 0.5697], ["Ga", 0.3331, 0.6642, 0.5687], ["Ga", 0.3353, 0.1694, 0.5714], ["Ga", 0.4998, 0.5015, 0.5677], ["Ga", 0.6641, 0.8344, 0.5669], ["Ga", 0.4969, 0.9982, 0.5699], ["Ga", 0.6707, 0.3367, 0.5697], ["Ga", 0.8305, 0.6686, 0.5689], ["Ga", 0.8372, 0.1682, 0.57], ["N", 0.1696, 0.6689, 0.5564], ["N", 0.3285, 0.9986, 0.5582], ["N", 0.1659, 0.1674, 0.5581], ["N", 0.3317, 0.4994, 0.5556], ["N", 0.497, 0.832, 0.5557], ["N", 0.5024, 0.333, 0.5561], ["N", 0.6645, 0.6685, 0.5551], ["N", 0.8298, 0.0009, 0.5552], ["N", 0.667, 0.1672, 0.5579], ["N", 0.8327, 0.5027, 0.5562], ["N", 0.9985, 0.832, 0.5555], ["N", 0.0008, 0.334, 0.5556], ["Ga", 0.1675, 0.6678, 0.5168], ["Ga", 0.332, 0.9996, 0.5177], ["Ga", 0.1671, 0.1671, 0.5175], ["Ga", 0.3327, 0.4998, 0.5163], ["Ga", 0.4994, 0.8331, 0.5163], ["Ga", 0.5004, 0.3328, 0.5168], ["Ga", 0.6667, 0.6669, 0.516], ["Ga", 0.833, 0.0006, 0.5162], ["Ga", 0.667, 0.1669, 0.5174], ["Ga", 0.8328, 0.5004, 0.5166], ["Ga", 0.0001, 0.8329, 0.5165], ["Ga", 0.0002, 0.3331, 0.5165], ["N", 0.0, 0.5, 0.5035], ["N", 0.1667, 0.8333, 0.5035], ["N", 0.0, 0.0, 0.5035], ["N", 0.1667, 0.3333, 0.5035], ["N", 0.3333, 0.6667, 0.5035], ["N", 0.3333, 0.1667, 0.5035], ["N", 0.5, 0.5, 0.5035], ["N", 0.6667, 0.8333, 0.5035], ["N", 0.5, 0.0, 0.5035], ["N", 0.6667, 0.3333, 0.5035], ["N", 0.8333, 0.6667, 0.5035], ["N", 0.8333, 0.1667, 0.5035], ["Ga", 0.0, 0.5, 0.4638], ["Ga", 0.1667, 0.8333, 0.4638], ["Ga", 0.0, 0.0, 0.4638], ["Ga", 0.1667, 0.3333, 0.4638], ["Ga", 0.3333, 0.6667, 0.4638], ["Ga", 0.3333, 0.1667, 0.4638], ["Ga", 0.5, 0.5, 0.4638], ["Ga", 0.6667, 0.8333, 0.4638], ["Ga", 0.5, 0.0, 0.4638], ["Ga", 0.6667, 0.3333, 0.4638], ["Ga", 0.8333, 0.6667, 0.4638], ["Ga", 0.8333, 0.1667, 0.4638], ["N", 0.1667, 0.6667, 0.4508], ["N", 0.3333, 1.0, 0.4508], ["N", 0.1667, 0.1667, 0.4508], ["N", 0.3333, 0.5, 0.4508], ["N", 0.5, 0.8333, 0.4508], ["N", 0.5, 0.3333, 0.4508], ["N", 0.6667, 0.6667, 0.4508], ["N", 0.8333, 1.0, 0.4508], ["N", 0.6667, 0.1667, 0.4508], ["N", 0.8333, 0.5, 0.4508], ["N", 0.0, 0.8333, 0.4508], ["N", 1.0, 0.3333, 0.4508], ["Ga", 0.1667, 0.6667, 0.4111], ["Ga", 0.3333, 1.0, 0.4111], ["Ga", 0.1667, 0.1667, 0.4111], ["Ga", 0.3333, 0.5, 0.4111], ["Ga", 0.5, 0.8333, 0.4111], ["Ga", 0.5, 0.3333, 0.4111], ["Ga", 0.6667, 0.6667, 0.4111], ["Ga", 0.8333, 1.0, 0.4111], ["Ga", 0.6667, 0.1667, 0.4111], ["Ga", 0.8333, 0.5, 0.4111], ["Ga", 0.0, 0.8333, 0.4111], ["Ga", 1.0, 0.3333, 0.4111], ["N", 0.0, 0.5, 0.3982], ["N", 0.1667, 0.8333, 0.3982], ["N", 0.0, 0.0, 0.3982], ["N", 0.1667, 0.3333, 0.3982], ["N", 0.3333, 0.6667, 0.3982], ["N", 0.3333, 0.1667, 0.3982], ["N", 0.5, 0.5, 0.3982], ["N", 0.6667, 0.8333, 0.3982], ["N", 0.5, 0.0, 0.3982], ["N", 0.6667, 0.3333, 0.3982], ["N", 0.8333, 0.6667, 0.3982], ["N", 0.8333, 0.1667, 0.3982], ["Ga", 0.0, 0.5, 0.3584], ["Ga", 0.1667, 0.8333, 0.3584], ["Ga", 0.0, 0.0, 0.3584], ["Ga", 0.1667, 0.3333, 0.3584], ["Ga", 0.3333, 0.6667, 0.3584], ["Ga", 0.3333, 0.1667, 0.3584], ["Ga", 0.5, 0.5, 0.3584], ["Ga", 0.6667, 0.8333, 0.3584], ["Ga", 0.5, 0.0, 0.3584], ["Ga", 0.6667, 0.3333, 0.3584], ["Ga", 0.8333, 0.6667, 0.3584], ["Ga", 0.8333, 0.1667, 0.3584], ["N", 0.1667, 0.6667, 0.3455], ["N", 0.3333, 1.0, 0.3455], ["N", 0.1667, 0.1667, 0.3455], ["N", 0.3333, 0.5, 0.3455], ["N", 0.5, 0.8333, 0.3455], ["N", 0.5, 0.3333, 0.3455], ["N", 0.6667, 0.6667, 0.3455], ["N", 0.8333, 1.0, 0.3455], ["N", 0.6667, 0.1667, 0.3455], ["N", 0.8333, 0.5, 0.3455], ["N", 0.0, 0.8333, 0.3455], ["N", 1.0, 0.3333, 0.3455], ["H", 0.3333, 1.0, 0.3248], ["H", 0.1667, 0.1667, 0.3248], ["H", 0.3333, 0.5, 0.3248], ["H", 0.5, 0.8333, 0.3248], ["H", 0.6667, 0.6667, 0.3248], ["H", 0.6667, 0.1667, 0.3248], ["H", 0.8333, 0.5, 0.3248], ["H", 0.0, 0.8333, 0.3248], ["H", 1.0, 0.3333, 0.3248], ["Ga", 0.999, 0.4964, 0.0002], ["Ga", 0.1592, 0.8243, 0.9992], ["Ga", 0.0063, 0.001, 0.9994], ["Ga", 0.1723, 0.3414, 0.9981], ["Ga", 0.3371, 0.6686, 0.0004], ["Ga", 0.3362, 0.1681, 1.0], ["Ga", 0.5032, 0.5011, 0.9997], ["Ga", 0.6707, 0.8359, 0.0007], ["Ga", 0.4971, 0.001, 0.0021], ["Ga", 0.667, 0.3324, 0.0003], ["Ga", 0.8341, 0.6665, 0.9993], ["Ga", 0.8352, 0.1636, 0.0014], ["N", 0.168, 0.6616, 0.0127], ["N", 0.3268, 0.995, 0.0126], ["N", 0.171, 0.1732, 0.0117], ["N", 0.3381, 0.5044, 0.0132], ["N", 0.5006, 0.8351, 0.0132], ["N", 0.5025, 0.3347, 0.013], ["N", 0.6692, 0.6682, 0.0125], ["N", 0.8394, 0.9998, 0.0132], ["N", 0.6657, 0.1636, 0.0137], ["N", 0.8347, 0.4993, 0.0132], ["N", 0.0, 0.8323, 0.0133], ["N", 0.0039, 0.3342, 0.0129], ["Ga", 0.1668, 0.6659, 0.0525], ["Ga", 0.3315, 0.9991, 0.0525], ["Ga", 0.1671, 0.1681, 0.0519], ["Ga", 0.3338, 0.5003, 0.0525], ["Ga", 0.4999, 0.8333, 0.053], ["Ga", 0.5006, 0.3339, 0.0525], ["Ga", 0.6673, 0.6666, 0.0523], ["Ga", 0.8347, 1.0, 0.0526], ["Ga", 0.6668, 0.1667, 0.053], ["Ga", 0.8335, 0.5002, 0.0526], ["Ga", 0.9997, 0.8331, 0.0525], ["Ga", 0.0015, 0.3341, 0.0525], ["N", 0.0, 0.5, 0.0657], ["N", 0.1667, 0.8333, 0.0657], ["N", 0.0, 0.0, 0.0657], ["N", 0.1667, 0.3333, 0.0657], ["N", 0.3333, 0.6667, 0.0657], ["N", 0.3333, 0.1667, 0.0657], ["N", 0.5, 0.5, 0.0657], ["N", 0.6667, 0.8333, 0.0657], ["N", 0.5, 0.0, 0.0657], ["N", 0.6667, 0.3333, 0.0657], ["N", 0.8333, 0.6667, 0.0657], ["N", 0.8333, 0.1667, 0.0657], ["Ga", 0.0, 0.5, 0.1054], ["Ga", 0.1667, 0.8333, 0.1054], ["Ga", 0.0, 0.0, 0.1054], ["Ga", 0.1667, 0.3333, 0.1054], ["Ga", 0.3333, 0.6667, 0.1054], ["Ga", 0.3333, 0.1667, 0.1054], ["Ga", 0.5, 0.5, 0.1054], ["Ga", 0.6667, 0.8333, 0.1054], ["Ga", 0.5, 0.0, 0.1054], ["Ga", 0.6667, 0.3333, 0.1054], ["Ga", 0.8333, 0.6667, 0.1054], ["Ga", 0.8333, 0.1667, 0.1054], ["N", 0.1667, 0.6667, 0.1184], ["N", 0.3333, 1.0, 0.1184], ["N", 0.1667, 0.1667, 0.1184], ["N", 0.3333, 0.5, 0.1184], ["N", 0.5, 0.8333, 0.1184], ["N", 0.5, 0.3333, 0.1184], ["N", 0.6667, 0.6667, 0.1184], ["N", 0.8333, 1.0, 0.1184], ["N", 0.6667, 0.1667, 0.1184], ["N", 0.8333, 0.5, 0.1184], ["N", 0.0, 0.8333, 0.1184], ["N", 1.0, 0.3333, 0.1184], ["Ga", 0.1667, 0.6667, 0.1581], ["Ga", 0.3333, 1.0, 0.1581], ["Ga", 0.1667, 0.1667, 0.1581], ["Ga", 0.3333, 0.5, 0.1581], ["Ga", 0.5, 0.8333, 0.1581], ["Ga", 0.5, 0.3333, 0.1581], ["Ga", 0.6667, 0.6667, 0.1581], ["Ga", 0.8333, 1.0, 0.1581], ["Ga", 0.6667, 0.1667, 0.1581], ["Ga", 0.8333, 0.5, 0.1581], ["Ga", 0.0, 0.8333, 0.1581], ["Ga", 1.0, 0.3333, 0.1581], ["N", 0.0, 0.5, 0.1711], ["N", 0.1667, 0.8333, 0.1711], ["N", 0.0, 0.0, 0.1711], ["N", 0.1667, 0.3333, 0.1711], ["N", 0.3333, 0.6667, 0.1711], ["N", 0.3333, 0.1667, 0.1711], ["N", 0.5, 0.5, 0.1711], ["N", 0.6667, 0.8333, 0.1711], ["N", 0.5, 0.0, 0.1711], ["N", 0.6667, 0.3333, 0.1711], ["N", 0.8333, 0.6667, 0.1711], ["N", 0.8333, 0.1667, 0.1711], ["Ga", 0.0, 0.5, 0.2108], ["Ga", 0.1667, 0.8333, 0.2108], ["Ga", 0.0, 0.0, 0.2108], ["Ga", 0.1667, 0.3333, 0.2108], ["Ga", 0.3333, 0.6667, 0.2108], ["Ga", 0.3333, 0.1667, 0.2108], ["Ga", 0.5, 0.5, 0.2108], ["Ga", 0.6667, 0.8333, 0.2108], ["Ga", 0.5, 0.0, 0.2108], ["Ga", 0.6667, 0.3333, 0.2108], ["Ga", 0.8333, 0.6667, 0.2108], ["Ga", 0.8333, 0.1667, 0.2108], ["N", 0.1667, 0.6667, 0.2237], ["N", 0.3333, 1.0, 0.2237], ["N", 0.1667, 0.1667, 0.2237], ["N", 0.3333, 0.5, 0.2237], ["N", 0.5, 0.8333, 0.2237], ["N", 0.5, 0.3333, 0.2237], ["N", 0.6667, 0.6667, 0.2237], ["N", 0.8333, 1.0, 0.2237], ["N", 0.6667, 0.1667, 0.2237], ["N", 0.8333, 0.5, 0.2237], ["N", 0.0, 0.8333, 0.2237], ["N", 1.0, 0.3333, 0.2237], ["H", 0.3333, 1.0, 0.2444], ["H", 0.1667, 0.1667, 0.2444], ["H", 0.3333, 0.5, 0.2444], ["H", 0.5, 0.8333, 0.2444], ["H", 0.6667, 0.6667, 0.2444], ["H", 0.6667, 0.1667, 0.2444], ["H", 0.8333, 0.5, 0.2444], ["H", 0.0, 0.8333, 0.2444], ["H", 1.0, 0.3333, 0.2444], ["Ge", 0.0421, 0.9765, 0.7201], ["O", 0.7487, 0.4454, 0.8045], ["Ge", 0.6392, 0.1061, 0.906], ["O", 0.2671, 0.8525, 0.7995], ["O", 0.3398, 0.4992, 0.6551], ["Ge", 0.8127, 0.8236, 0.6185], ["O", 0.8168, 0.1075, 0.6624], ["Ge", 0.3584, 0.5149, 0.9477], ["O", 0.8971, 0.578, 0.6472], ["O", 0.8466, 0.1814, 0.9648], ["O", 0.1971, 0.4, 0.9618], ["Hf", 0.0494, 0.4154, 0.7261], ["O", 0.2621, 0.2653, 0.8089], ["O", 0.3603, 0.1708, 0.9632], ["O", 0.9353, 0.8315, 0.7405], ["Ge", 0.96, 0.8239, 0.7757], ["O", 0.4409, 0.1792, 0.7157], ["O", 0.1896, 0.6542, 0.6444], ["O", 0.6653, 0.3568, 0.6087], ["O", 0.2256, 0.8833, 0.7422], ["O", 0.5039, 0.1378, 0.9144], ["O", 0.6071, 0.0432, 0.699], ["Ge", 0.7635, 0.601, 0.8177], ["O", 0.8375, 0.6532, 0.9624], ["Ge", 0.1033, 0.0167, 0.9323], ["O", 0.4952, 0.5086, 0.9627], ["O", 0.05, 0.1311, 0.6465], ["O", 0.9991, 0.4982, 0.6042], ["Ge", 0.2051, 0.2615, 0.841], ["O", 0.786, 0.0939, 0.8247], ["Ge", 0.0027, 0.2396, 0.6279], ["Hf", 0.1492, 0.1912, 0.7747], ["Ge", 0.3909, 0.0677, 0.9417], ["O", 0.3313, 0.3682, 0.8659], ["O", 0.8168, 0.8463, 0.6535], ["O", 0.4687, 0.8913, 0.7606], ["Ge", 0.7946, 0.0931, 0.7893], ["O", 0.3976, 0.3431, 0.7598], ["O", 0.3044, 0.2432, 0.6744], ["Ge", 0.8152, 0.3059, 0.9509], ["O", 0.0863, 0.3245, 0.8391], ["O", 0.2136, 0.6389, 0.7535], ["O", 0.97, 0.6326, 0.913], ["O", 0.3795, 0.6892, 0.9591], ["Ge", 0.3453, 0.9395, 0.77], ["Hf", 0.2945, 0.7516, 0.8304], ["O", 0.4236, 0.4825, 0.7102], ["O", 0.9612, 0.4787, 0.9603], ["O", 0.6516, 0.8263, 0.6067], ["O", 0.1482, 0.3706, 0.6992], ["O", 0.7903, 0.2598, 0.9166], ["O", 0.866, 0.6469, 0.8465], ["O", 0.86, 0.1738, 0.6067], ["O", 0.4654, 0.719, 0.8072], ["O", 0.144, 0.4594, 0.8891], ["Ge", 0.6477, 0.9911, 0.8466], ["O", 0.8641, 0.2747, 0.7136], ["O", 0.8024, 0.7371, 0.7946], ["O", 0.0269, 0.9888, 0.9632], ["O", 0.1086, 0.7951, 0.6074], ["Ge", 0.5455, 0.6882, 0.8362], ["O", 0.1523, 0.5757, 0.8098], ["O", 0.2282, 0.9633, 0.9265], ["Ge", 0.4589, 0.9282, 0.6803], ["O", 0.1671, 0.7256, 0.86], ["Ge", 0.9084, 0.0168, 0.6669], ["Ge", 0.3002, 0.3942, 0.6841], ["O", 0.5954, 0.5662, 0.8294], ["O", 0.9638, 0.1763, 0.7774], ["O", 0.4007, 0.5541, 0.9132], ["Ge", 0.2106, 0.7379, 0.724], ["O", 0.5015, 0.6442, 0.7557], ["O", 0.6707, 0.843, 0.8514], ["O", 0.9766, 0.9323, 0.9052], ["O", 0.4633, 0.9737, 0.9625], ["O", 0.1204, 0.0959, 0.8567], ["O", 0.385, 0.0264, 0.668], ["O", 0.6592, 0.3641, 0.7498], ["O", 0.0661, 0.5913, 0.7107], ["O", 0.3525, 0.7922, 0.7026], ["O", 0.3573, 0.6593, 0.6076], ["O", 0.6672, 0.8689, 0.9644], ["O", 0.1647, 0.1816, 0.9155], ["Ge", 0.3175, 0.1069, 0.6893], ["O", 0.71, 0.1856, 0.7798], ["Ge", 0.4782, 0.2496, 0.7479], ["O", 0.727, 0.2916, 0.6649], ["O", 0.9093, 0.4159, 0.8646], ["Ge", 0.9765, 0.6472, 0.9478], ["Ge", 0.214, 0.5115, 0.6348], ["O", 0.6695, 0.3068, 0.9637], ["Ge", 0.0894, 0.5999, 0.7801], ["O", 0.5818, 0.4162, 0.651], ["Ge", 0.7667, 0.3625, 0.7757], ["Ge", 0.0027, 0.3313, 0.8687], ["Ge", 0.7417, 0.4208, 0.6433], ["Ge", 0.314, 0.4987, 0.8822], ["O", 0.9506, 0.9681, 0.6039], ["O", 0.1324, 0.7632, 0.9638], ["O", 0.6747, 0.1099, 0.8721], ["O", 0.505, 0.8427, 0.6557], ["Ge", 0.0467, 0.641, 0.6257], ["O", 0.072, 0.9908, 0.7869], ["O", 0.947, 0.4387, 0.7654], ["O", 0.3665, 0.1959, 0.6084], ["O", 0.9218, 0.0027, 0.7015], ["O", 0.1981, 0.3948, 0.7536], ["O", 0.414, 0.1187, 0.7728], ["Hf", 0.9785, 0.6136, 0.8731], ["Ge", 0.7592, 0.1859, 0.6861], ["Ge", 0.5351, 0.7915, 0.7743], ["O", 0.1564, 0.1286, 0.7369], ["O", 0.574, 0.9276, 0.916], ["Ge", 0.0454, 0.0939, 0.8881], ["O", 0.3888, 0.6342, 0.8562], ["O", 0.936, 0.1662, 0.8841], ["Ge", 0.526, 0.8593, 0.9487], ["O", 0.4889, 0.4926, 0.6044], ["O", 0.1646, 0.361, 0.6079], ["O", 0.1496, 0.9612, 0.6954], ["O", 0.7975, 0.6714, 0.6057], ["O", 0.0467, 0.3824, 0.649], ["Ge", 0.3768, 0.4771, 0.7441], ["O", 0.4898, 0.963, 0.6063], ["Ge", 0.495, 0.8247, 0.6207], ["O", 0.7117, 0.9183, 0.7775], ["O", 0.4759, 0.9251, 0.8378], ["O", 0.9988, 0.6894, 0.7804], ["Ge", 0.4979, 0.3573, 0.6194]]}, "definitions": "The barrier for holes is the channel's valence edge less the insulator's, and that for electrons is the insulator's conduction edge less the channel's. By our own rule, the glass's valence edge passes over one filled level for every 20 anions, which in oxides usually puts it 0.2 to 0.7 eV under the highest, and with nitrogen can put it further. Its conduction edge passes over up to as many empty levels that are spread over fewer than ten atoms.", "run_times": ["r²SCAN and HSE06 on the channel's crystal (4 atoms): 11 s on 16 vCPUs (Intel Xeon).", "melt, quench and vibrations of the glass with PET-MAD, 6 runs (114 atoms): 2,131 to 3,121 s each on 4 vCPUs (AMD EPYC).", "r²SCAN relaxation of the glass in the DFT code, 6 runs (114 atoms): 159 to 600 s each on 16 vCPUs (AMD EPYC, Intel Xeon).", "levels of the glass in the DFT code, once with HSE06 and twice with dielectric-dependent PBE0, 6 runs (114 atoms): 840 to 1,752 s each on 16 vCPUs (Intel Xeon).", "melt and quench of the insulator on the channel with PET-MAD, 10 runs (297 atoms): 1,336 to 2,138 s each on 16 vCPUs (AMD EPYC).", "r²SCAN relaxation of the stack in the DFT code, 10 runs (387 atoms): 383 to 816 s each on 16 vCPUs (AMD EPYC, Intel Xeon)."]}